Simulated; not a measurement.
{"formula": "Na2Ni(AsO4)(CO3)", "space_group": "P2_1/m", "property": "effective masses", "method": {"name": "r²SCAN+U without spin–orbit coupling or phonons, as the bare bands' conductivity masses, averaged over each edge's carriers at 300 K", "program": "The DFT code and BoltzTraP2 26.3.1"}, "notes": ["A carrier's mass is the harmonic mean over directions.", "The distance to the next band is the least at one k-point, among the states within 0.1 eV of the edge.", "A density-of-states mass is that of one band with both spins which would hold as many carriers.", "The moments are held in their order, which a real crystal may have lost at 300 K. Another order, even of nearly the same energy, can halve or double a heavy mass.", "Values are capped at 50 mₑ. A heavier mass is only rough, and the interpolation's noise can make it far too light.", "These masses can depend strongly on the U, and with the same U two codes differed by a quarter in one of our tests. Real carriers in such a crystal may hop as small polarons, which are left out.", "Coordinates of k are in the reciprocal axes of the conventional cell.", "The remaining notes are on the crystal's structure and ground state.", "In our tests on oxides, the gap in r²SCAN with a U missed measured ones by 0.5 eV on average, and was about as often too wide as too narrow.", "r²SCAN+U can choose the wrong magnetic order, or give one to a crystal that really has none."], "caution": "Some of these results are doubtful; see the notes after them.", "values": {"electron_mass_mₑ": 5.2, "electron_masses_by_direction_mₑ": {"along b": 2.5, "at 8° from [101]": 9.8, "at 21° from a": 13}, "electron_density_of_states_mass_mₑ": 4.1, "effective_density_of_conduction_states_at_300_K_per_cm3": 2.1e+20, "conduction_bottom_at": "zone-boundary point k = (0.5, 0, 0)", "distance_to_the_next_conduction_band_of_its_spin_eV": 0.08, "distance_to_the_conduction_bottom_of_the_other_spin_eV": 2.27, "hole_mass_mₑ": 2.2, "hole_masses_by_direction_mₑ": {"along b": 0.87, "along a": 5.3, "along c": "over 50"}, "hole_density_of_states_mass_mₑ": 3.7, "effective_density_of_valence_states_at_300_K_per_cm3": 1.8e+20, "valence_top_at": "zone-boundary point k = (0, 0.5, 0.5)", "distance_to_the_next_valence_band_of_its_spin_eV": 0.0, "distance_to_the_valence_top_of_the_other_spin_eV": 0.61}, "structure": {"cell": {"a": 5.137, "b": 6.688, "c": 8.896, "beta": 91.3}, "sites": [["Na", "4f", 0.2317, 0.0082, 0.2611], ["Ni", "2e", 0.2177, 0.25, 0.8457], ["C", "2e", 0.2911, 0.25, 0.577], ["As", "2e", 0.706, 0.25, 0.077], ["O", "2e", 0.0695, 0.25, 0.647], ["O", "2e", 0.2984, 0.25, 0.4378], ["O", "2e", 0.3737, 0.25, 0.0441], ["O", "2e", 0.4879, 0.25, 0.6682], ["O", "2e", 0.8488, 0.25, 0.909], ["O", "4f", 0.2171, 0.5494, 0.8175]], "relaxed_in": "r²SCAN+U (U = 2.4 eV on Ni)", "starting_structure": "a calculated one from the Materials Project"}, "ground_state": {"method": "r²SCAN+U", "program": "dft", "energy_above_hull_meV_per_atom": 40, "magnetic_order": "ferromagnetic", "kind_of_order_is_decided_in_this_method": false}, "notes_on_the_results": {"notes": ["Holes, whose edge lies at the zone-boundary point k = (0, 0.5, 0.5): 0.87 mₑ along b, 5.34 along a and 50 along c, with a harmonic mean of 2.21. Their density-of-states mass, that of one band with both spins which would hold as many carriers as all their valleys do, is 3.68 mₑ. Two bands of one spin meet at the edge, to within 5 meV. The other spin's edge lies about 0.61 eV lower.", "The gap of these bands, 0.29 eV, is well under HSE06's, 1.37, but HSE06 can overstate the gaps of such compounds, so either may be the nearer.", "The real crystal may be a metal, without these band edges.", "The remaining notes are on the crystal's structure and ground state.", "The magnetic order is undecided, since the lowest states are too close to rank with confidence.", "The gap depends on the order: in r²SCAN+U and on the same k-points, another state, with opposed spins and no net moment, has a gap that is 0.31 eV wider."], "on_the_method": {"known_error": "We have no test on magnets or on bands as narrow as its electrons', whose masses depend strongly on the functional and the U, and whose real carriers often hop as small polarons."}}, "run_times": {"this_property": ["r²SCAN+U single point with band energies, 6 runs (24 atoms, 160 k-points, spin-polarised): from 32 s (bands at 2 k-points) to 2.6 min (bands at 320 k-points) on 16 vCPUs (Intel Xeon), summing to 7.9 min.", "BoltzTraP2, band interpolation and Boltzmann transport (24 atoms, 4 bands, 565 irreducible k-points): 4 s on 4 vCPUs (Intel Xeon).", "Together these used 2.1 vCPU-hours."]}}